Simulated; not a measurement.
{"formula": "CsNa2TlI4", "space_group": "P2/m", "property": "relaxed structure and formation energy", "method": {"name": "r²SCAN+rVV10", "program": "our DFT code"}, "notes": ["A learned potential took the relaxation's first steps, and DFT finished it. No distortion of lower symmetry was looked for, except any that an order of spins or orbitals brings, so the crystal may be unstable against one.", "The values with spin–orbit coupling rest on a further run, with no atom moved. All the others leave it out. In our tests on six compounds, our DFT code and VASP differed by 0.01 eV per atom on average in the coupling's effect on the formation energy.", "The hull is built from a list of measured and predicted phases of these elements, in the same method. Most of those were relaxed by a learned potential and then loosely by DFT, which in a few left the potential's cell as it was.", "Without spin–orbit coupling, which lowers free atoms of Tl, Pb, Bi and Po, the cohesive energy is too high.", "A label such as Na1 counts that element's sites, in the structure's order.", "The formation energy is relative to bcc Cs, bcc Na, hcp Tl and solid I₂.", "Our list of phases has no other structure of this formula, so none was compared.", "Without spin–orbit coupling, the gap in r²SCAN+rVV10 of a halide of Tl or Pb is typically about 10% too narrow.", "With spin–orbit coupling a gap in r²SCAN+rVV10 is usually too narrow, so it needn't be nearer the real one than the gap without."], "values": {"formation_energy_eV_per_atom": -1.323, "energy_above_hull_meV_per_atom": 44, "cohesive_energy_eV_per_atom": 2.72, "band_gap_eV": 3.37, "gap_is_direct": false, "least_direct_gap_eV": 3.65, "density_g_per_cm3": 4.6, "volume_Å3_per_atom": 40.22, "magnetic_order": "none", "formation_energy_with_spin_orbit_eV_per_atom": -1.292, "band_gap_with_spin_orbit_eV": 3.01, "least_direct_gap_with_spin_orbit_eV": 3.24, "dimensions_of_bonding": 3, "is_polar": false, "nearest_neighbours_Å": {"Na–I": 3.19, "Tl–I": 3.56, "Cs–I": 3.67}, "neighbours": {"Cs": "6 I (2 at 3.67 and 4 at 3.69 Å) [CsI₆ octahedron, angles 80 to 100°]", "Na1": "6 I (2 at 3.31 and 4 at 3.32 Å) [NaI₆ octahedron, angles 84 to 96°]", "Na2": "6 I at 3.19 Å [NaI₆ octahedron, angles 84 to 96°]", "Tl": "6 I (4 at 3.56 and 2 at 3.57 Å) [TlI₆ octahedron, angles 80 to 100°]", "I1": "3 Na (1 at 3.19 and 2 at 3.32 Å), 2 Tl at 3.56 Å and 1 Cs at 3.67 Å", "I2": "3 Na (2 at 3.19 and 1 at 3.31 Å), 1 Tl at 3.57 Å and 2 Cs at 3.69 Å"}, "lowest_mixture_of_other_formulas": [{"formula": "NaI", "space_group": "Fm-3m", "share_of_atoms": 0.5, "formation_energy_eV_per_atom": -1.472, "structure_is_from": "the Materials Project"}, {"formula": "CsI", "space_group": "Pm-3m", "share_of_atoms": 0.25, "formation_energy_eV_per_atom": -1.802, "structure_is_from": "the Materials Project"}, {"formula": "TlI", "space_group": "Cmcm", "share_of_atoms": 0.25, "formation_energy_eV_per_atom": -0.724, "structure_is_from": "the Materials Project"}], "energy_above_that_mixture_meV_per_atom": 44}, "structure": {"cell": {"a": 8.245, "b": 4.739, "c": 8.672, "beta": 108.26}, "sites": [["Cs", "1a", 0, 0, 0], ["Na", "1f", 0, 0.5, 0.5], ["Na", "1g", 0.5, 0, 0.5], ["Tl", "1e", 0.5, 0.5, 0], ["I", "2m", 0.2513, 0, 0.7173], ["I", "2n", 0.2758, 0.5, 0.2922]], "relaxed_in": "r²SCAN+rVV10", "before_relaxation": {"source": "a calculated one from the Alexandria database", "space_group": "P2/m", "cell": {"a": 8.489, "b": 4.879, "c": 8.733, "beta": 108.73}, "sites": [["Cs", "1a", 0, 0, 0], ["Na", "1f", 0, 0.5, 0.5], ["Na", "1g", 0.5, 0, 0.5], ["Tl", "1e", 0.5, 0.5, 0], ["I", "2m", 0.2508, 0, 0.7178], ["I", "2n", 0.2754, 0.5, 0.2901]]}}, "notes_on_the_results": {"notes": ["Through its 6 I, Na1 shares edges with 6 Na and 2 Tl, and corners with 6 Tl. Through its 6 I, Na2 shares edges with 6 Na and 4 Tl. Through its 6 I, Tl shares edges with 6 Na and 2 Tl, and corners with 6 Na. That count leaves out Cs.", "No moments survive from a start with parallel spins.", "The band gap is indirect, from a point near k = (0.2, 0.02, −0.56) to the zone-boundary point k = (0.5, 0, 0). The least direct gap lies at the zone-boundary point k = (0.5, 0, 0). Here k is in the reciprocal axes of the conventional cell."], "on_the_method": {"known_error": "On compounds with a large volume per atom in our tests, it missed measured formation enthalpies by 0.06 eV per atom and volumes by 1.7% on average. Its competing phases and elements may have used any of our builds. Put on one zero, their energies agreed within 0.13 meV per atom in nine of ten, but about one magnetic run in fifty ended in another state."}}, "run_times": {"relaxation_and_ground_state": ["The learned potential PET-MAD, first guess at the structure, which DFT may not use (8 atoms): 9 s on 4 vCPUs (AMD EPYC).", "Our DFT code, r²SCAN+rVV10 single point, 2 runs (8 atoms): 12 s (24 k-points) and 16 s (32 k-points, spin-polarised) on 4 vCPUs (Intel Xeon).", "Our DFT code, r²SCAN+rVV10 relaxation (8 atoms, 32 k-points, 5 steps): 26 s on 4 vCPUs (Intel Xeon).", "Our DFT code, r²SCAN+rVV10 relaxation (8 atoms, 120 k-points, 2 steps): 10 s on 16 vCPUs (Intel Xeon).", "Our DFT code, r²SCAN+rVV10 single point with band energies, 2 runs (8 atoms, 32 k-points): 10 s (bands at 89 k-points) and 29 s (bands at 52 k-points) on 16 vCPUs (Intel Xeon).", "Our DFT code, r²SCAN+rVV10 single point with band energies (8 atoms, 32 k-points, bands at 15 k-points): 14 s on 4 vCPUs (AMD EPYC).", "Our DFT code, r²SCAN+rVV10+SOC single point with band energies, 2 runs (8 atoms, 24 k-points): 15 s (with a search for the band edges over many further k-points) and 17 s (bands at 13 k-points) on 16 vCPUs (Intel Xeon).", "Together these used 27 vCPU-minutes."]}}